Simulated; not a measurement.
{"formula": "HfZr2Rh", "space_group": "P4/mmm", "property": "plasma frequency and Fermi velocity", "method": {"name": "r²SCAN", "program": "The DFT code and BoltzTraP2 26.3.1", "known_error": "In our tests on 28 metals, its plasma frequencies missed the measured ones by 13% in the median and were mostly too high, most of all in the magnets Fe and FeSn, at 1.7 and 2.6 times the measured."}, "notes": ["BoltzTraP2 interpolated the bands from 234 irreducible k-points. The sums over the Fermi surface are at 300 K, without spin–orbit coupling. The plasma frequency is Drude's, unscreened. All electrons are taken to have one mean free path λ, which isn't calculated. Correlations that make electrons heavier are left out."], "structure": {"cell": {"a": 3.305, "c": 7.331}, "sites": [["Hf", "1a", 0, 0, 0], ["Zr", "2h", 0.5, 0.5, 0.2795], ["Rh", "1b", 0, 0, 0.5]], "relaxed_in": "r²SCAN", "starting_structure": "a calculated one from the Alexandria database"}, "values": {"plasma_frequency_eV": 4.07, "rms_fermi_velocity_1e5_m_per_s": 3.49, "resistivity_times_mean_free_path_1e-16_ohm_m2": 11.1, "lowest_plasma_frequency_eV": 3.8, "highest_plasma_frequency_eV": 4.2, "resistivity_times_mean_free_path_along_best_axis_1e-16_ohm_m2": 10.6, "resistivity_times_mean_free_path_along_worst_axis_1e-16_ohm_m2": 12.3}, "ground_state": {"method": "r²SCAN", "program": "dft", "energy_above_hull_meV_per_atom": 60, "magnetic_order": "none"}, "notes_on_the_results": {"notes": ["The plasma frequency is 4.20 eV in the ab plane and 3.80 along c, with a root mean square of 4.07. On their own k-mesh, these sums have 1.04 states per eV and atom at the Fermi level.", "The resistivity times λ is 10.6 × 10⁻¹⁶ Ω m² in the ab plane and 12.3 along c, with a harmonic mean of 11.1."]}, "run_times": {"this_property": ["r²SCAN single point with band energies, 3 runs (4 atoms, 576 k-points): from 8 s (bands at 105 k-points) to 24 s (bands at 320 k-points) on 4 vCPUs, summing to 50 s.", "BoltzTraP2, band interpolation and Boltzmann transport, 2 runs (4 atoms, 5 bands): 4 s (234 irreducible k-points) and 5 s (105 irreducible k-points) on 4 vCPUs (AMD EPYC).", "Together these used 3.9 vCPU-minutes."]}}